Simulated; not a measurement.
{"formula": "BaTi8O16", "space_group": "I-4", "property": "orbital make-up of the electronic states", "method": {"name": "r²SCAN+U (U = 1.4 eV on Ti), with Löwdin's projections of the states", "program": "our DFT code", "known_error": "In our tests on eleven compounds of Cr to Ni, VASP's U, which acts on other orbitals than our DFT code's, gave the d states 1 to 9 points more of the valence edge, in one made the lowest empty state another band's, and moved the d states' centre up by up to 0.4 eV and the anion's p down by up to 0.6 in the five where those were compared, while another choice of orbitals often changes a share by 10 to 60% of itself."}, "notes": ["Our DFT code projects the states on free atoms' orbitals, made orthogonal by Löwdin's method, and our own script averages over energy, so counts and shares are approximate.", "A shell's centre is the mean energy of the middle 80% of its filled states, over all its element's atoms, and its marks are the means around their 10% and 90% points. Its count includes its share of the bonds, so a formally empty shell has one too.", "What a shell has below the lowest energy that is counted, as in the 2s bands of N, O and F, is left out, so its count can be short.", "Energies are from the valence-band top, and states are counted down to −12 eV, or −17 for Ba 5p. A shell may have gaps between its marks, so its centre is a mean and needn't be a level. Weight in a distant band can pull a mark far out, and the centre too.", "The U lowers the filled states of the shell that it acts on and raises the empty ones, so these figures depend on its size.", "The shares of the highest filled and the lowest empty state are means over any states that are degenerate with them. Those within 0.3 eV can differ, since a flatter band nearby can outweigh that state.", "The rest of the states lies in shells that aren't named, such as most elements' outer s, or in no orbital, as between the atoms. Most metals' empty p shells aren't projected on, so their neighbours' counts and shares take in part of that weight.", "The empty d shell of Ba is projected on for the shares, and not for the counts.", "The d shell of Ba is wide enough to take in part of the neighbours' states, so its weight in the filled states can be too high.", "These states are calculated without spin–orbit coupling, which would split Ba 5p.", "The remaining notes are on the crystal's structure and ground state.", "r²SCAN+U can choose the wrong magnetic order, or give one to a crystal that really has none.", "A U can give moments to a compound with one d electron that really has none, as it does the metal SrVO₃, and VO₂, whose ions really pair.", "With a U, an order of the d orbitals can distort a crystal far more than it really does."], "caution": "The crystal's structure or ground state is in some doubt; see the notes after the results.", "values": {"filled_shells": {"Ba 5p": {"electrons_per_atom": 5.9, "centre_eV": -13.53, "lower_mark_eV": -13.6, "upper_mark_eV": -13.5}, "Ti 3d": {"electrons_per_atom": 1.9, "centre_eV": -5.54, "lower_mark_eV": -7.0, "upper_mark_eV": -1.6}, "O 2p": {"electrons_per_atom": 4.9, "centre_eV": -5.05, "lower_mark_eV": -6.8, "upper_mark_eV": -3.4}}, "shares_within_0.3_eV_of_the_valence_band_top_percent": {"Ti 3d": 85, "O 2p": 12, "the rest": 2}, "shares_within_0.3_eV_of_the_conduction_band_bottom_percent": {"Ti 3d": 88, "O 2p": 9, "Ba 5d": 1, "the rest": 2}, "shares_of_the_highest_filled_state_percent": {"Ti 3d": 84, "O 2p": 13, "the rest": 2}, "shares_of_the_lowest_empty_state_percent": {"Ti 3d": 87, "O 2p": 9, "the rest": 4}}, "structure": {"cell": {"a": 14.339, "c": 5.965}, "sites": [["Ba", "2a", 0, 0, 0], ["Ba", "2c", 0, 0.5, 0.25], ["Ti", "8g", 0.0876, 0.2332, 0.5001], ["Ti", "8g", 0.0906, 0.7361, 0.7551], ["Ti", "8g", 0.0943, 0.2457, 0.0023], ["Ti", "8g", 0.095, 0.7448, 0.2469], ["O", "8g", 0.0207, 0.6773, 0.9963], ["O", "8g", 0.0229, 0.1778, 0.2453], ["O", "8g", 0.0231, 0.6806, 0.5049], ["O", "8g", 0.0249, 0.1781, 0.7543], ["O", "8g", 0.143, 0.313, 0.2532], ["O", "8g", 0.1453, 0.8182, 0.9866], ["O", "8g", 0.1483, 0.3084, 0.7457], ["O", "8g", 0.1492, 0.812, 0.5129]], "relaxed_in": "r²SCAN+U (U = 1.4 eV on Ti)", "starting_structure": "a calculated one from the Alexandria database"}, "ground_state": {"method": "r²SCAN+U", "program": "our DFT code", "energy_above_hull_meV_per_atom": 4, "magnetic_order": "antiferromagnetic", "kind_of_order_is_decided_in_this_method": false}, "notes_on_the_results": {"notes": ["The highest energy at which Ba 5p holds most of the states is −13.49 eV, and the next band begins 5.90 eV above that.", "The remaining notes are on the crystal's structure and ground state.", "The crystal's relaxation began in space group I4_1/a with 50 atoms in the primitive cell, and didn't keep that symmetry.", "Against the structure on which the magnetic orders were first compared, the lowest one's relaxation shifts atoms by up to 0.07 Å.", "The electrons with a U may settle in several states, and this is the lowest that a search found in this cell."]}, "run_times": {"this_property": ["Our DFT code, r²SCAN+U single point with density of states, 2 runs (100 atoms, 3×3×3 k-mesh, 180-point k-mesh for the density of states, spin-polarised): 57 to 61 min each on 32 vCPUs (AMD EPYC).", "Of these, the runs added for the analysis of the shells (methods run: r²SCAN+U) used 31 vCPU-hours.", "Of these, the runs added for the analysis of the band edges (methods run: r²SCAN+U) used 33 vCPU-hours.", "A calculation may also rest on runs that weren't added for it."]}}